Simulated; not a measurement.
{"formula": "Pt2Ag5", "space_group": "C2/m", "property": "electric field gradients and quadrupole couplings", "method": {"name": "r²SCAN", "program": "dft", "known_error": "These runs use's own PAW data, which differ from the ground state's."}, "notes": ["The gradients are for atoms at rest. Vzz is the tensor's principal value of largest size. A site's number counts its element's sites in the structure's order.", "Spin–orbit coupling is left out, which can move the gradients at and beside Pt. In our tests it moved some heavy elements' by next to nothing, and Bi's in Bi₂Se₃ by over half.", "We haven't compared a gradient at Pt with measurement, so the known error doesn't cover it."], "caution": "Some of these results are doubtful; see the notes after them.", "values": {"sites": {"Pt": {"Vzz_1e21_V_per_m2": 4.95, "asymmetry": 0.23, "Vzz_axis": "at 84° to its shortest bond (to Pt)"}, "Ag1": {"Vzz_1e21_V_per_m2": -4.27, "asymmetry": 0.85}, "Ag2": {"Vzz_1e21_V_per_m2": 2.83, "asymmetry": 0.51}, "Ag3": {"Vzz_1e21_V_per_m2": -2.58, "asymmetry": 0.06}}}, "structure": {"cell": {"a": 9.111, "b": 4.074, "c": 6.298, "beta": 96.91}, "sites": [["Pt", "4i", 0.2825, 0, 0.8633], ["Ag", "2a", 0, 0, 0], ["Ag", "4i", 0.1463, 0, 0.4285], ["Ag", "4i", 0.4311, 0, 0.2833]], "relaxed_in": "r²SCAN", "starting_structure": "a calculated one from the Alexandria database"}, "ground_state": {"method": "r²SCAN", "program": "dft", "energy_above_hull_meV_per_atom": 39, "magnetic_order": "none"}, "notes_on_the_results": {"notes": ["By Löwdin's projections in the DFT code, Pt's d orbitals hold 9.29 electrons, and dxy + dx²−y² − (dxz + dyz)/2 − dz² is −0.03, with z along the axis of Vzz. These counts move charge from anions to cations, so they compare only between sites with like neighbours, and to about 0.03 electron. A positive imbalance makes Vzz more positive, but uneven p orbitals, which aren't counted, often outweigh it.", "The gradient at Pt is what is left of large parts that cancel.", "At Ag1, Ag2 and Ag3, a coarser mesh of k-points may change the gradient by up to a quarter, or by 0.04 × 10²¹ V/m² where it is small.", "Where the asymmetry is near 1, Vzz's sign and axis say little."]}, "run_times": {"this_property": ["r²SCAN single point with electric field gradients (7 atoms, 3,520 k-points): 43 s on 16 vCPUs (Intel Xeon).", "r²SCAN single point with electric field gradients on a coarser k-mesh as a check (7 atoms, 1,620 k-points): 46 s on 4 vCPUs (Intel Xeon).", "r²SCAN single point (7 atoms, 768 k-points): 35 s on 4 vCPUs (AMD EPYC).", "Together these used 17 vCPU-minutes."]}}